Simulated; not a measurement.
{"formula": "BaCo4InO7", "space_group": "P1", "property": "a calculation that gave no result", "of": {"calculation": "a slab", "settings": {"faces": 3, "most_electrons": 3000, "hybrid_electrons": 1200, "states": true, "thickness": 12, "hybrid": true}, "face": "(0 0 1)", "cut": "1 of 2"}, "method": {"name": "a slab, for the crystal as relaxed in r²SCAN+U (U = 2.3 eV on Co)", "program": "dft"}, "notes": ["The remaining notes are on the crystal's structure and ground state.", "In our tests on oxides, the gap in r²SCAN with a U missed measured ones by 0.5 eV on average, and was about as often too wide as too narrow.", "r²SCAN+U can choose the wrong magnetic order, or give one to a crystal that really has none.", "With a U, an order of the d orbitals can distort a crystal far more than it really does."], "caution": "Some of these results are doubtful; see the notes after them.", "structure": {"cell": {"a": 6.215, "b": 6.236, "c": 10.156, "alpha": 90.29, "beta": 90.16, "gamma": 119.88}, "sites": [["Ba", "1a", 0, 0, 0], ["Ba", "1a", 0.3281, 0.6735, 0.5052], ["Co", "1a", 0.0117, 0.498, 0.8145], ["Co", "1a", 0.3216, 0.1593, 0.3152], ["Co", "1a", 0.4831, 0.9994, 0.8149], ["Co", "1a", 0.5051, 0.5236, 0.8196], ["Co", "1a", 0.6574, 0.3375, 0.5647], ["Co", "1a", 0.6698, 0.3347, 0.0654], ["Co", "1a", 0.8175, 0.6835, 0.3151], ["Co", "1a", 0.8534, 0.1817, 0.3157], ["In", "1a", 0.3238, 0.6789, 0.1246], ["In", "1a", 0.9985, 0.9971, 0.6232], ["O", "1a", 0.0056, 0.4437, 0.0039], ["O", "1a", 0.1391, 0.8365, 0.2319], ["O", "1a", 0.154, 0.8232, 0.7419], ["O", "1a", 0.1833, 0.3711, 0.2665], ["O", "1a", 0.1983, 0.3478, 0.7405], ["O", "1a", 0.3219, 0.1103, 0.5026], ["O", "1a", 0.4469, 0.0005, 0.0033], ["O", "1a", 0.541, 0.5504, 0.0022], ["O", "1a", 0.6609, 0.8676, 0.2483], ["O", "1a", 0.664, 0.3473, 0.7592], ["O", "1a", 0.6709, 0.3354, 0.2595], ["O", "1a", 0.6879, 0.8545, 0.7612], ["O", "1a", 0.7731, 0.6719, 0.5034], ["O", "1a", 0.8685, 0.2032, 0.5024]], "relaxed_in": "r²SCAN+U (U = 2.3 eV on Co)", "starting_structure": "a calculated one from the Materials Project"}, "ground_state": {"method": "r²SCAN+U", "program": "dft", "energy_above_hull_meV_per_atom": 17, "magnetic_order": "ferrimagnetic"}, "notes_on_the_results": {"notes": ["Those differ slightly, which adds to the error of any difference between the runs, and can by itself fail a check.", "The slab of (0 0 1) gave no values. A run needed more time or memory than it was given.", "The remaining notes are on the crystal's structure and ground state.", "The crystal's relaxation moved far from the starting structure.", "The crystal's relaxation began in space group P6_3mc with 26 atoms in the primitive cell, and didn't keep that symmetry.", "Its opposed Co moments are equal, as in an antiferromagnet, and it counts as ferrimagnetic only because no symmetry relates their sites."]}, "run_times": {"this_calculation": ["The learned potential PET-OMat, first guess at the structure, which DFT may not use (26 atoms): 16 s on 4 vCPUs (AMD EPYC).", "The learned potential PET-OMat, screening and relaxations of candidate slabs, 4 runs: from 87 s (at most 96 atoms, 1 face) to 8.5 min (at most 96 atoms, 12 faces) on 16 vCPUs, summing to 16 min.", "r²SCAN+U single point, with its SCF unconverged, 9 runs (78 atoms, spin-polarised, cell with vacuum): from 59 min (15 k-points) to 3.2 h (25 k-points) on 16 vCPUs (AMD EPYC), summing to 19 h.", "r²SCAN+U single point, out of memory, 5 runs (78 atoms, spin-polarised, cell with vacuum): from 6 s (15 k-points) to 14 s (25 k-points) on 32 vCPUs (AMD EPYC), summing to 45 s.", "r²SCAN+U single point (78 atoms, 25 k-points, spin-polarised, cell with vacuum): 3.3 h on 16 vCPUs (AMD EPYC).", "r²SCAN+U single point, 11 runs (spin-polarised): from 39 s (52 atoms, 6 k-points, cell with vacuum) to 71 min (78 atoms, 54 k-points, cell with vacuum) on 16 vCPUs (AMD EPYC), summing to 2.1 h.", "r²SCAN+U single point, 2 runs (78 atoms, spin-polarised, cell with vacuum): 22 min (54 k-points) and 56 min (81 k-points) on 32 vCPUs.", "r²SCAN+U relaxation in a fixed cell, 3 runs (spin-polarised): from 2.8 min (26 atoms, 105 k-points, 7 steps) to 12 min (52 atoms, 12 k-points, cell with vacuum, 9 steps) on 16 vCPUs (AMD EPYC), summing to 24 min.", "r²SCAN+U single point with band energies, 3 runs (spin-polarised): from 15 s (26 atoms, 24 k-points, bands at 1 k-point) to 3.9 min (78 atoms, 15 k-points, bands at 17 k-points, cell with vacuum) on 16 vCPUs (AMD EPYC), summing to 4.8 min.", "HSE06 single point with band energies (26 atoms, 24 k-points, bands at 4 k-points, spin-polarised): 2.5 min on 16 vCPUs (AMD EPYC).", "HSE06 single point, with its SCF unconverged (52 atoms, 6 k-points, spin-polarised, cell with vacuum): 12 min on 16 vCPUs (AMD EPYC).", "HSE06 single point, unfinished (52 atoms, 6 k-points, spin-polarised, cell with vacuum): 20 h on 16 vCPUs (AMD EPYC).", "r²SCAN+U relaxation in a fixed cell, with its SCF unconverged (52 atoms, 12 k-points, spin-polarised, cell with vacuum): 22 min on 16 vCPUs (AMD EPYC).", "r²SCAN+U relaxation in a fixed cell (52 atoms, 12 k-points, spin-polarised, cell with vacuum, 8 steps): 88 min on 32 vCPUs (AMD EPYC).", "Together these used 813 vCPU-hours."]}}